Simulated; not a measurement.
{"formula": "MgCoNiAl", "space_group": "F-43m", "property": "magnetocrystalline anisotropy and orbital moments", "method": {"name": "r²SCAN with spin–orbit coupling, in the projected form, by second variation, summed by tetrahedra", "program": "dft", "known_error": "On 20 ferromagnetic metals in our tests, given their measured structures and orders, it had the measured easy direction for 16 and the anisotropy constant within a factor of two for 10, but another order can reverse its sign. r²SCAN has no unique form for spins that can tilt. On 60 random magnets with small cells, in the DFT code but with smearing, older PAW data and coarser k-meshes, the spin–orbit part in its multicollinear form, which we trust less, differed from the projected form's by a median of 21%, and had the other sign for 6. In the projected form, second variation came within 10% of self-consistent runs for 56 of the 58 of those that had both."}, "notes": ["The anisotropy is for 0 K, and includes the dipolar energy. We haven't tested the orbital moments against measurements.", "The remaining notes are on the crystal's structure and ground state.", "r²SCAN puts the magnetic metals Cr, Fe and Co too low in energy beside many of their compounds, so one that has been made can seem unstable, most of all where that element is among its competing phases.", "r²SCAN can give a metal moments that are too large, or that the real one lacks, and can choose the wrong order."], "structure": {"cell": {"a": 5.854}, "sites": [["Mg", "4a", 0, 0, 0], ["Co", "4c", 0.25, 0.25, 0.25], ["Ni", "4d", 0.75, 0.75, 0.75], ["Al", "4b", 0.5, 0.5, 0.5]], "relaxed_in": "r²SCAN", "starting_structure": "a calculated one from the Open Quantum Materials Database"}, "values": {"anisotropy_constant_MJ_per_m3": 0.073, "anisotropy_energy_meV_per_magnetic_atom": 0.023, "easy_axis": "c", "direction_is_clear_of_the_k_point_error": true, "orbital_moments_μB": {"spins along c": {"Co": 0.043}, "spins along a": {"Co": 0.049}}}, "ground_state": {"method": "r²SCAN", "program": "dft", "energy_above_hull_meV_per_atom": 83, "magnetic_order": "antiferromagnetic"}, "notes_on_the_results": {"notes": ["In the calculated order, spins are opposed in 2/3 of the Co–Co pairs at 4.14 Å and in none at 5.85 Å. The real crystal's pattern can be another.", "Spin–orbit coupling is added to the collinear state by second variation. In r²SCAN the spin moments within atomic spheres are Co ±1.21 μB.", "The easy axis is c. Spins at right angles to it, along a, cost 0.0228 meV per magnetic atom more, so K = 0.073 MJ/m³, to within about 0.014 from the k-points and how they are summed. The order has less symmetry than the crystal, and this is for the domain whose spins are reversed by the shortest step along [011] and kept by that along [110].", "In meV per magnetic atom, the energy along a less that along c is made of +0.0243 from spin–orbit coupling in second variation with smearing, +0.0008 from removing the smearing and −0.0023 from the dipolar fields between the atoms (without a sample's shape). Half the change in each element's spin–orbit energy is Mg +0.0001, Co +0.0470, Ni −0.0266, Al +0.0017. That splits what two elements cause together equally between them, and would add up to the first part if second order were exact.", "Orbital moments are means over a site's atoms, projected on orthogonalised (Löwdin) atomic orbitals, in second variation, and positive where parallel to the atom's spin.", "The dipolar part is summed over the spin density of the run without spin–orbit coupling. It leaves out each atom's field on itself, taking an atom to be all the points that lie nearest to it. With touching spheres as the atoms, it would be −0.0025 meV per magnetic atom, in place of −0.0023.", "In its projected form, r²SCAN sees the spin density only along the direction that is being tested, so a tilt of the spins away from that direction has no exchange field.", "The finest k-mesh has 4,536 points. The directions' energies are summed on it by tetrahedra, which have no smearing but converge more slowly with the k-mesh. The density, the spin and orbital moments and the elements' shares have a Gaussian smearing of 0.1 eV. The PAW data and the cutoff, of 561 eV, are the defaults of the DFT code."]}, "run_times": {"this_property": ["r²SCAN single point (8 atoms, 567 k-points, spin-polarised): 44 s on 4 vCPUs (Intel Xeon).", "NumPy and SciPy, dipolar sum over the spin density: 7 s on 4 vCPUs (Intel Xeon).", "r²SCAN single point with force-theorem magnetic anisotropy, continued from the converged state (8 atoms, 567 k-points, 4,536-point k-mesh for the non-self-consistent bands, spin-polarised): 9.9 min on 4 vCPUs (Intel Xeon).", "Together these used 43 vCPU-minutes."]}}